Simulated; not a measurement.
{"formula": "ScZrIrCu", "space_group": "F-43m", "property": "plasma frequency and Fermi velocity", "method": {"name": "r²SCAN", "program": "The DFT code and BoltzTraP2 26.3.1", "known_error": "In our tests on 28 metals, its plasma frequencies missed the measured ones by 13% in the median and were mostly too high, most of all in the magnets Fe and FeSn, at 1.7 and 2.6 times the measured."}, "notes": ["BoltzTraP2 interpolated the bands from 104 irreducible k-points. The sums over the Fermi surface are at 300 K, without spin–orbit coupling. The plasma frequency is Drude's, unscreened. All electrons are taken to have one mean free path λ, which isn't calculated. Correlations that make electrons heavier are left out."], "values": {"plasma_frequency_eV": 4.09, "rms_fermi_velocity_1e5_m_per_s": 3.96, "resistivity_times_mean_free_path_1e-16_ohm_m2": 11.9}, "structure": {"cell": {"a": 6.505}, "sites": [["Sc", "4a", 0, 0, 0], ["Zr", "4b", 0.5, 0.5, 0.5], ["Ir", "4c", 0.25, 0.25, 0.25], ["Cu", "4d", 0.75, 0.75, 0.75]], "relaxed_in": "r²SCAN", "starting_structure": "a calculated one from the Alexandria database"}, "ground_state": {"method": "r²SCAN", "program": "dft", "energy_above_hull_meV_per_atom": 31, "magnetic_order": "none"}, "notes_on_the_results": {"notes": ["On their own k-mesh, these sums have 0.70 states per eV and atom at the Fermi level."]}, "run_times": {"this_property": ["r²SCAN single point with band energies, 3 runs (4 atoms, 9×9×9 k-mesh): from 7 s (bands at 45 k-points) to 18 s (bands at 320 k-points) on 4 vCPUs (AMD EPYC), summing to 35 s.", "BoltzTraP2, band interpolation and Boltzmann transport, 2 runs (4 atoms, 4 bands): 6 s (45 irreducible k-points) and 6 s (104 irreducible k-points) on 4 vCPUs (AMD EPYC).", "Together these used 3.1 vCPU-minutes."]}}